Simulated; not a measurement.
{"step": "Si2H6* → SiH3SiH2* + H*", "covered_by": "F*, 12 in the cell, or 11.9 a nm²", "face": "Rh(111)", "about": "Part of a network of reactions for the thermal atomic layer deposition of Rh on itself. The slab was cut from the crystal at rev-vdW-DF2's lattice (a = 3.811 Å), and is 6.6 Å thick, with its lowest 50% of atoms held. In rev-vdW-DF2's tests of this slab with Cl, CO and an adatom, a finer k-mesh than the energies' moved an energy of adsorption by up to 0.01 eV (0.6%), a wider cell (where the site was the same) by 0.04 eV (2.1%), and more held layers by 0.06 eV (3.0%), where the percentages are of those energies' mean size. The clean slab has no moment in rev-vdW-DF2, but r²SCAN+rVV10 has a magnetic state that is 3 meV an atom lower, which isn't used.", "method": "Plane-wave PAW DFT in our DFT code. rev-vdW-DF2 made the structures and vibrations, from starts that learned potentials proposed, and r²SCAN+rVV10, optB88-vdW and RPBE are single points on those structures. optB88-vdW is close kin to rev-vdW-DF2, so their agreement shows little. RPBE has no dispersion, so it binds large fragments too weakly, to the slab and to each other. A star marks what is adsorbed. Energies are electronic, with no zero-point energy unless they say so. PET-MAD ran with D3 dispersion. The slab is Rh64, with its lowest 32 atoms held, in a cell of 1.01 nm² by 25 Å, with a dipole correction. Its k-mesh is 2×2 shifted for structures and 3×3 shifted for energies, which are extrapolated from a Gaussian smearing of 0.2 eV. Each energy had a search for lower electronic states. rev-vdW-DF2's also tested for a magnet, and the other methods have spin only where it found one. In a bond or a structure the slab's atoms are marked (s) and the layer's (l), and z is from the slab's highest atom under the layer alone. Atoms count as bonded within 1.22 times the sum of their covalent radii plus 0.1 Å, and hollows of different stacking aren't told apart. Wavenumbers are with the slab held still, so by the reduced mass the stretch of a bond to one of its atoms is too low, by up to about half where that atom is much the lighter. The layer is held still too, so the stretch of a heavy atom's bond to one of its light atoms can be several times too low. The layer's copies are spectators, and whatever the equation names is added to them. Every structure has that same count, which stay whole on the slab but are arranged anew, and its energy is taken against the layer alone, as its own search arranged it, which needn't be the lowest way. What is added can squeeze the spectators into the rest of a small cell, which can cost more than on a wide face at this coverage. Only a metal atom that is added, bare or in a complex, may bond to spectators, and not if one of its ligands is their like. Any other bond to one counts as another species, and so as another step. Whether such a layer would form, or last at a process's temperature, isn't tested here. Each reactant and product is at its lowest found, in a cell of its own with the whole layer. But Si2H6* was sought by landing the free molecule, so a lower form may lie behind a barrier. A path may pass through such a form, and the values still count from the given one.", "the_layer_alone_in_rev-vdW-DF2": {"copies_by_their_bonds": {"F to 2 Rh": 6, "F to 1 Rh": 4, "F to 3 Rh": 2}}, "search": "The learned potential PET-MAD began 36 scans and 80 guesses with the bonds half made, tried tops in 32 further arrangements of the spectators, and refined the lowest. DFT tried 1 of its lowest paths, and a lower one may exist. Moves between sites, of the spectators too, are taken to be faster than the step.", "known_errors": ["Against 15 barriers of small molecules on Ru, Rh, Ir and NiAl, derived from measurements (three are those of functionals that match molecular beams, one of them RPBE), the mean absolute error was 0.41 eV (46% of the mean size) in rev-vdW-DF2, 0.50 (55%) in r²SCAN+rVV10, 0.35 (39%) in optB88-vdW and 0.16 (18%) in RPBE. On average rev-vdW-DF2 put the 7 from the gas 0.56 eV (77%) too low, the 5 splittings on the surface 0.29 eV (31%) too low and the 3 recombinations 0.28 eV (22%) too high. In rev-vdW-DF2, 29 differences between them of over 0.2 eV (0.87 on average) were 58% off, and 86% had the right sign. So rev-vdW-DF2 missed our pass mark (0.2 eV and 25%, with differences under 50% off and 85% right in sign). RPBE met it. Trends between faces are barely tested. No measured case had a halogen, a precursor or a large ligand, or was on Mo or a silicide.", "That check is of clean faces. Among spectators only two values were checked, water's binding among O on Ru and CO's barrier to burning among O on Rh (with 0.44 of a layer, against the measured 0.5), and the mean absolute error was 0.18 eV (20% of the mean size) in rev-vdW-DF2, 0.33 (37%) in r²SCAN+rVV10, 0.18 (21%) in optB88-vdW and 0.27 (30%) in RPBE. These are too few for a pass.", "A lower arrangement may exist. A fragment that is no step's reactant has seldom had such a start.", "Of 161 random states and tops on covered faces, a search twice as long from another seed found one lower by over 0.1 eV for 29 (18%), by 1.12 eV at most, and only a higher one for 25. It found one for 1 of the 2 that had none.", "In 14 random cases with no spin in the narrower cells, VASP's r²SCAN+rVV10 gave the saddles' heights over their two ends within 0.008 eV of this program's on average (1.0% of their mean size), and 0.04 eV at worst."], "outcome": "The top is a saddle that was converged on DFT's forces, with a negative curvature along its mode. DFT relaxations from its two sides gave the structures before and after it. Those could stop at 0.05 eV/Å, so either may be a shelf and no true minimum.", "top_above_the_reactants_eV": {"covered": {"rev-vdW-DF2": 0.13, "r²SCAN+rVV10": 0.14, "optB88-vdW": 0.15, "RPBE": 0.2, "range": "0.07 eV, 45% of their mean size (0.02 eV without RPBE)"}}, "top_above_the_free_molecule_eV": {"covered": {"rev-vdW-DF2": -0.88, "r²SCAN+rVV10": -1.21, "optB88-vdW": -0.77, "RPBE": 0.67, "range": "1.88 eV, 213% of their mean size (0.44 eV without RPBE)", "signs": "differ, but only by RPBE's"}}, "entrance": "PET-MAD pressed the molecule through the layer onto the slab and lifted it off in several ways, and DFT relaxed only the highest point of the lowest one or two, with the height of its centre held and springs that keep its bonds from stretching far, which can raise it. A point whose layer then moved by over 0.8 Å is passed over, so the easiest way in may be lower. It lay 1.9 Å from the slab, and at -0.17 eV against the free molecule in rev-vdW-DF2. So no clear barrier over the gas was seen, but the potential may hide one further in.", "rates": {"about": "By transition-state theory, at kT/h over the highest in free energy of the top and the two sides, with no tunnelling, diffusion or count of equivalent paths. Where two fragments meet, a constant is per site, and is to be multiplied by both coverages. The adsorbate's atoms vibrate harmonically on a rigid slab, with imaginary modes and those under 50 cm⁻¹ raised to that, which understates the entropy of what is loosely bound. They leave out the layer's own vibrations and the entropy of its arrangements. The products apart have no energy here, so no rise to them is counted.", "°C": [200, 300, 400], "forward": {"rev-vdW-DF2_zero_point_change_to_the_top_eV": -0.05, "rev-vdW-DF2_prefactor_over_the_top_at_300_°C_per_s": "2.8e+12", "log10_rate_constant_per_s": {"rev-vdW-DF2": [11.6, 11.8, 11.9], "r²SCAN+rVV10": [11.4, 11.6, 11.8], "optB88-vdW": [11.3, 11.5, 11.7], "RPBE": [10.7, 11.1, 11.3], "range": [0.9, 0.7, 0.6], "range_without_RPBE": [0.3, 0.3, 0.2]}}, "from_the_gas": {"about": "Of an ideal gas that is trapped at every collision, and then either leaves or takes this step, on 15 sites a nm². It assumes a free way to where the path begins, which may be a ready hole in the layer, so the real chance may be orders of magnitude lower.", "collisions_per_site_and_s_at_10_Pa": [10000.0, 9300.0, 8600.0], "log10_chance_per_collision_if_the_way_in_is_free": {"rev-vdW-DF2": [0.0, 0.0, 0.0], "r²SCAN+rVV10": [0.0, 0.0, 0.0], "optB88-vdW": [0.0, 0.0, 0.0], "RPBE": [-11.4, -10.1, -9.1], "range": [11.4, 10.1, 9.1], "range_without_RPBE": [0.0, 0.0, 0.0]}}}, "in_rev-vdW-DF2": {"apart": {"Si2H6*": "Si to 3 Rh; H to 1 Rh (×2)", "H*": "H to 3 Rh"}, "along_the_path": {"before": {"eV_against_the_top_on_the_structures_mesh": -0.12, "parting_Si1–H3_Å": 1.72, "bonded": "Si to 3 Rh; H to 1 Rh (×2)"}, "top": {"eV_against_the_top_on_the_structures_mesh": 0.0, "parting_Si1–H3_Å": 2.33, "bonded": "Si to 3 Rh; H to 2 Rh; H to 1 Rh"}, "after": {"eV_against_the_top_on_the_structures_mesh": 0.0, "parting_Si1–H3_Å": 2.49, "bonded": "Si to 3 Rh; H to 2 Rh; H to 1 Rh"}}, "at_the_top": {"bonds_to_the_slab_Å": {"Si1–Rh(s)": [2.37, 2.53, 2.96], "H3–Rh(s)": [1.64, 2.0], "H4–Rh(s)": [1.69]}, "own_bonds_Å": {"Si1–H2": 1.5, "Si1–H4": 1.69, "Si1–Si5": 2.38, "Si5–H6": 1.49, "Si5–H7": 1.48, "Si5–H8": 1.5}, "bader_charge_e": 0.86, "bader_charges_e": {"Si1": 1.29, "H2": -0.57, "H3": -0.04, "H4": -0.32, "Si5": 2.32, "H6": -0.6, "H7": -0.59, "H8": -0.62}, "work_function_eV": {"the_layer_alone": 8.14, "with_it": 6.93}, "wavenumbers_cm-1": "52 79 114 164 184 188 252 401 440 482 497 505 638 685 801 896 920 1152 1528 1706 2108 2126 2192 2232", "to_the_nearest_spectators_Å": ["H2–F(l) 2.24", "H4–F(l) 2.34", "H4–F(l) 2.42"], "structure_Å": "Si1 0.00 0.00 2.05; H2 1.34 0.54 2.44; H3 -0.57 2.06 1.12; H4 0.28 -1.62 1.67; Si5 -1.42 -0.22 3.95; H6 -1.38 -1.64 4.36; H7 -2.77 0.35 3.74; H8 -0.64 0.62 4.91; Rh(s) 1.84 0.89 -0.09; Rh(s) 0.46 -1.42 0.00; Rh(s) -0.79 0.89 0.01; Rh(s) 0.56 3.22 -0.05; F(l) 3.33 0.08 1.51; F(l) 2.43 -2.55 1.65; F(l) -0.89 -3.72 1.86"}}, "notes": ["SiH3SiH2* has no energy on this layer, as no state was found in which both stay whole, with no bond between them that would count as another species.", "In RPBE the reactant lies above the free molecule at this structure, so barriers and rates from that state mean little there."], "doubts": ["Some of these results are doubtful; see the notes after them."], "notes_on_the_results": {"doubts": ["In rev-vdW-DF2 2 of 6 starts of Si2H6* didn't stay as they were. The lowest of those became SiH3Si* + 3 H*, 4.53 eV below the given state, which may be short-lived.", "On PET-MAD 15 of 56 starts of Si2H6* broke up, so it may split where it reaches the slab, as most of those starts put it in a ready hole in the layer. Its state is only the lowest that stayed whole.", "On a rigid slab the saddle has no imaginary mode, so its lowest one is left out of the rates."]}, "run_times": ["a search for a fragment's layers with the learned potential PET-MAD (88 atoms): 1,709 s on 16 vCPUs (AMD EPYC).", "anneals by molecular dynamics, and relaxations with a learned potential, and not DFT (76 atoms): 104 s on one shared H100.", "relaxations with a learned potential, and not DFT (76 atoms): 2 s on one shared H100.", "rev-vdW-DF2 relaxation of a slab in our DFT code, 4 runs (76 atoms): 58 to 104 s each on 16 vCPUs (AMD EPYC).", "rev-vdW-DF2 single point on a slab in our DFT code, with a search for lower electronic states, 4 runs (76 to 84 atoms): 35 to 1,778 s each on 16 vCPUs (AMD EPYC, Intel Xeon).", "a search for a fragment's poses with the learned potential PET-MAD (72 atoms): 198 s on 16 vCPUs (AMD EPYC).", "a search for a fragment's poses among spectators with the learned potential PET-MAD (84 atoms): 715 s on 16 vCPUs (AMD EPYC).", "a search for a step's saddles with the learned potential PET-MAD (84 atoms): 2,261 s on 16 vCPUs (Intel Xeon).", "rev-vdW-DF2 search for a saddle and its ends in our DFT code, with the learned potential PET-MAD choosing the steps (84 atoms): 859 s on 16 vCPUs (Intel Xeon).", "r²SCAN+rVV10 single point on a slab in our DFT code, with a search for lower electronic states, 2 runs (76 to 84 atoms): 162 to 178 s each on 16 vCPUs (AMD EPYC).", "optB88-vdW single point on a slab in our DFT code, with a search for lower electronic states, 2 runs (76 to 84 atoms): 52 to 57 s each on 16 vCPUs (AMD EPYC).", "RPBE single point on a slab in our DFT code, with a search for lower electronic states, 2 runs (76 to 84 atoms): 43 to 48 s each on 16 vCPUs (AMD EPYC).", "rev-vdW-DF2 force constants of an adsorbate by finite differences in our DFT code, 2 runs (84 atoms): 539 to 714 s each on 16 vCPUs (Intel Xeon)."]}